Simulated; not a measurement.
{"molecule": "AlCl(NMe3)", "what": "How chloro(trimethylamine)aluminium ionises, takes up an electron and breaks into ions, in the gas", "formula": "C3H9AlClN", "ligands": {"NMe3": "trimethylamine"}, "about": "Each species is calculated as one molecule in vacuum, in its lowest form found. Molecules are chosen to fill series, and some have never been made.", "series": ["The ions of MCl(NMe3), in the gas", "The ions of Al(NMe3)X, in the gas", "The ions of AlClL (L neutral), in the gas", "The ions of AlClₙ(NMe3), in the gas", "Ions by the loss of Cl from MCl(NMe3), in the gas", "Ions by the loss of X from Al(NMe3)X, in the gas", "Ions by the loss of Cl from AlClL (L neutral), in the gas", "Ions by the loss of Cl from AlClₙ(NMe3), in the gas", "Ions by the loss of NMe3 from MCl(NMe3), in the gas", "Ions by the loss of NMe3 from Al(NMe3)X, in the gas", "Ions by the loss of L from AlClL (L neutral), in the gas", "Ions by the loss of NMe3 from AlClₙ(NMe3), in the gas"], "method": {"program": "PySCF 2.15.1, with density fitting. Our own code converges most of its orbitals, by direct minimisation, moves the atoms, and does some of its sums in a faster order.", "structures": "Relaxed in ωB97X-D3(BJ) and def2-TZVP (def2-SVP on C and H past 12 atoms), with core potentials beyond Kr, and with diffuse s and p functions for an anion. Differences of its forces gave the harmonic vibrations. Hirshfeld's charges and spins rest on spherical, spin-restricted Hartree–Fock atoms in their ground configurations, with fractional fillings.", "search": "A neutral's shapes, conformers and spins were searched with the learned potential OrbMol-v2, and then with DFT. Each ion was relaxed in its likely spins, first in def2-SVP, from the neutral's structure, from forms that the potential proposed and, with up to 8 atoms, from stretched and bent ones. It's the lowest form that any start reached, even if its bonds changed. Other isomers weren't searched for, and may lie lower.", "energies": "Differences of single points on those structures, with all electrons and scalar relativity (X2C), in x2c-TZVPPall with diffuse s, p and d functions (on H, x2c-TZVPall with a diffuse s). Each electronic state is the lowest found in ωB97X-D3(BJ), and the other methods start from it. Open shells are unrestricted, and so is a singlet where that was found to lower it. The main method is ωB97M-V, whose VV10 term is added after convergence, and B2GP-PLYP is a double hybrid. Each species has the spin that is lowest in ωB97M-V, unless all three other functionals put another lower. PBE0, and r²SCAN more so, tend to spread a hole or an extra electron too widely, which makes such ions too stable. An anion counts only if it holds its electron, in ωB97M-V and at its own structure, since the energy of one that doesn't depends on the basis.", "CCSD(T)": "On BHandHLYP's determinant of the same state, in x2c-QZVPPall with diffuse s to f functions (on H, x2c-TZVPPall with diffuse s and p). The empty orbitals are cut to the natural ones with fillings over about 10⁻⁴, and MP2 adds the rest. The valence is correlated, with the outer core of groups 1 to 12 and the filled d shell of groups 13 and 14. It isn't extrapolated to a complete basis.", "shared_terms": "Every method's value includes the same spin–orbit shift, from two-component X2C with Boettger's screening, in a split-valence basis, with 30% exact and 70% non-collinear Slater exchange, whose spin part is scaled where a transition metal's spin would otherwise change. In tests that scaling itself lowered a state by up to 0.14 eV (2% of an ionisation energy), and which states had it isn't recorded. The shift can also miss much of a degenerate level's lowering, which matters most in small radicals of heavy metals. Adiabatic values and thresholds are for 0 K, with the same unscaled zero-point energies. Vertical ones have none. An affinity is positive where the anion lies below the neutral.", "neutrals_whose_search_was_refined_in_PBE0-D3(BJ)_in_dft": ["AlCl", "NMe3"]}, "checks_against_measurements": ["On 58 measured vertical ionisation energies of main-group molecules (all closed-shell, and mostly halides, hydrides and organics), ωB97M-V is off by a mean of 0.14 eV (1.3%), which passes the limit of 3% that was set beforehand, as do its trends. It had no case like this one, so this counts as unchecked.", "On 34 measured adiabatic ionisation energies of main-group molecules (mostly small hydrides, halides and alkyls, and none of Ga, In, Sn or Zn), ωB97M-V is off by a mean of 0.16 eV (1.6%), which passes the limit of 3% that was set beforehand, as do its trends. It had no case like this one, so this counts as unchecked.", "On 16 measured thresholds of dissociative ionisation (of halomethanes, three hydrides and three carbonyls), ωB97M-V is off by a mean of 0.25 eV (2.1%), which passes the limit of 3% that was set beforehand, as do its trends. It had no case like this one, so this counts as unchecked.", "Vertical affinities and the other thresholds have no check of their own."], "check_of_the_search": "120 of these molecules, of up to 25 atoms, were drawn at random and calculated again from other starts, with twice the search. Of 63 main-group ones, 59 kept their ionisation energies and adiabatic affinity within 0.05 eV (about 0.5% of an ionisation energy), and in 1 a value changed by over 0.2 eV or only one search found the ion. Of 57 with a transition metal, 54 kept their ionisation energies and adiabatic affinity within 0.05 eV (about 0.5% of an ionisation energy), and in none a value changed by over 0.2 eV or only one search found the ion.", "check_in_a_second_code": "Psi4 1.11 repeated ωB97M-V's single points for 56 small molecules drawn at random, from its own first guess and with no search for the electronic state. Of 99 adiabatic ionisation energies and affinities, 88 agree within 0.02 eV (about 0.2% of an ionisation energy, or 1% of an affinity), and 9 differ by over 0.1 eV. In 8 of those Psi4's total energies are the higher, as they would be if it stopped in a higher state. The median difference is 0.3 meV. ", "ionisation": {"vertical_ionisation_energy": {"eV": {"ωB97M-V": 7.43, "PBE0-D3(BJ)": 7.24, "r²SCAN-D4": 7.11, "B2GP-PLYP-D3(BJ)": 7.26, "CCSD(T)": 7.4}, "agreement": "They agree on its sign, and span 0.32 eV (4% of ωB97M-V's).", "of_which_eV": {"spin–orbit": 0.0}}, "adiabatic_ionisation_energy": {"eV": {"ωB97M-V": 6.96, "PBE0-D3(BJ)": 6.75, "r²SCAN-D4": 6.6, "B2GP-PLYP-D3(BJ)": 6.76, "CCSD(T)": 6.89}, "agreement": "They agree on its sign, and span 0.36 eV (5% of ωB97M-V's).", "of_which_eV": {"zero-point": 0.03, "spin–orbit": 0.0}}, "the_ion's_relaxation_from_the_neutral's_structure_in_ωB97M-V_eV": -0.49, "the_orbital_that_is_emptied_in_ωB97M-V": {"percent_on": {"Al 3s": 54, "Al 3p": 18, "Cl 3p": 12, "N 2p": 7}, "rms_radius_Å": 1.9, "without_that_electron_it_is_a": "doublet"}}, "attachment": {"notes": ["At the neutral's structure, AlCl(NMe3)⁻ isn't bound in these calculations, so no vertical affinity is given.", "The lowest form found of AlCl(NMe3)⁻ doesn't hold its electron in ωB97M-V.", "With its dipole of 5.4 D in ωB97M-V, the neutral may hold an electron very weakly at its own structure, farther out than these bases reach."]}, "breaking": {"a_threshold_is": "The least energy that an electron has to bring, for two parts at rest in their lowest forms. An ion can appear later than that, since no barrier or rate of breaking is calculated, and attachment happens only at the molecule's resonances, which aren't calculated either. A negative threshold means that the step gives out energy. To break a bond into neutrals or an ion pair, an electron usually has to excite the molecule first, which can take several eV more than the energy given. Only the breaks that are listed were calculated, and another, such as one within a ligand or the loss of H2 or HX, may need less.", "breaks": [{"parts": [{"species": "Al(NMe3)", "name": "(trimethylamine)aluminium", "spins": {"Al(NMe3)": "doublet", "Al(NMe3)⁺": "singlet"}, "in_ωB97M-V_eV": {"adiabatic ionisation energy": 4.39}, "notes": ["The lowest form found of Al(NMe3)⁻ doesn't hold its electron in ωB97M-V."]}, {"species": "Cl", "name": "chlorine atom", "spins": {"Cl": "doublet", "Cl⁺": "triplet", "Cl⁻": "singlet"}, "in_ωB97M-V_eV": {"adiabatic ionisation energy": 12.99, "adiabatic electron affinity": 3.59}}], "thresholds": [{"bond dissociation energy at 0 K": "AlCl(NMe3) → Al(NMe3) + Cl", "eV": {"ωB97M-V": 5.33, "PBE0-D3(BJ)": 5.05, "r²SCAN-D4": 5.11, "B2GP-PLYP-D3(BJ)": 5.14, "CCSD(T)": 5.17}, "agreement": "They agree on its sign, and span 0.28 eV (5% of ωB97M-V's).", "of_which_eV": {"zero-point": -0.06, "spin–orbit": -0.04}}, {"dissociative ionisation": "e⁻ + AlCl(NMe3) → Al(NMe3)⁺ + Cl + 2 e⁻", "eV": {"ωB97M-V": 9.72, "PBE0-D3(BJ)": 9.79, "r²SCAN-D4": 9.92, "B2GP-PLYP-D3(BJ)": 9.68, "CCSD(T)": 9.79}, "agreement": "They agree on its sign, and span 0.24 eV (2% of ωB97M-V's).", "of_which_eV": {"zero-point": -0.05, "spin–orbit": -0.04}, "dissociation_energy_of_AlCl(NMe3)⁺_into_these_in_ωB97M-V_eV": 2.76}, {"dissociative ionisation": "e⁻ + AlCl(NMe3) → Al(NMe3) + Cl⁺ + 2 e⁻", "eV": {"ωB97M-V": 18.31, "PBE0-D3(BJ)": 18.02, "r²SCAN-D4": 18.14, "B2GP-PLYP-D3(BJ)": 18.03, "CCSD(T)": 18.07}, "agreement": "They agree on its sign, and span 0.29 eV (2% of ωB97M-V's).", "of_which_eV": {"zero-point": -0.06, "spin–orbit": -0.01}, "dissociation_energy_of_AlCl(NMe3)⁺_into_these_in_ωB97M-V_eV": 11.35}, {"dissociative attachment": "e⁻ + AlCl(NMe3) → Al(NMe3) + Cl⁻", "eV": {"ωB97M-V": 1.74, "PBE0-D3(BJ)": 1.53, "r²SCAN-D4": 1.54, "B2GP-PLYP-D3(BJ)": 1.63, "CCSD(T)": 1.64}, "agreement": "They agree on its sign, and span 0.21 eV (12% of ωB97M-V's).", "of_which_eV": {"zero-point": -0.06, "spin–orbit": 0.0}}, {"ion pair": "e⁻ + AlCl(NMe3) → Al(NMe3)⁺ + Cl⁻ + e⁻", "eV": {"ωB97M-V": 6.14, "PBE0-D3(BJ)": 6.27, "r²SCAN-D4": 6.35, "B2GP-PLYP-D3(BJ)": 6.17, "CCSD(T)": 6.27}, "agreement": "They agree on its sign, and span 0.21 eV (3% of ωB97M-V's).", "of_which_eV": {"zero-point": -0.05, "spin–orbit": 0.0}}]}, {"parts": [{"species": "AlCl", "name": "aluminium monochloride", "spins": {"AlCl": "singlet", "AlCl⁺": "doublet", "AlCl⁻": "doublet"}, "in_ωB97M-V_eV": {"adiabatic ionisation energy": 9.29, "adiabatic electron affinity": 0.01}}, {"species": "NMe3", "name": "trimethylamine", "spins": {"NMe3": "singlet", "NMe3⁺": "doublet"}, "in_ωB97M-V_eV": {"adiabatic ionisation energy": 7.72}, "notes": ["No form of NMe3⁻ was found that holds its electron and lies less than 1 eV above NMe3, in ωB97X-D3(BJ) and without zero-point energy."]}], "thresholds": [{"bond dissociation energy at 0 K": "AlCl(NMe3) → AlCl + NMe3", "eV": {"ωB97M-V": 0.59, "PBE0-D3(BJ)": 0.66, "r²SCAN-D4": 0.66, "B2GP-PLYP-D3(BJ)": 0.64, "CCSD(T)": 0.65}, "agreement": "They agree on its sign, and span 0.07 eV (12% of ωB97M-V's).", "of_which_eV": {"zero-point": -0.08, "spin–orbit": 0.0}}, {"dissociative ionisation": "e⁻ + AlCl(NMe3) → AlCl⁺ + NMe3 + 2 e⁻", "eV": {"ωB97M-V": 9.88, "PBE0-D3(BJ)": 9.79, "r²SCAN-D4": 9.64, "B2GP-PLYP-D3(BJ)": 9.77, "CCSD(T)": 9.9}, "agreement": "They agree on its sign, and span 0.26 eV (3% of ωB97M-V's).", "of_which_eV": {"zero-point": -0.07, "spin–orbit": 0.0}, "dissociation_energy_of_AlCl(NMe3)⁺_into_these_in_ωB97M-V_eV": 2.91}, {"dissociative ionisation": "e⁻ + AlCl(NMe3) → AlCl + NMe3⁺ + 2 e⁻", "eV": {"ωB97M-V": 8.31, "PBE0-D3(BJ)": 8.22, "r²SCAN-D4": 8.13, "B2GP-PLYP-D3(BJ)": 8.34, "CCSD(T)": 8.47}, "agreement": "They agree on its sign, and span 0.34 eV (4% of ωB97M-V's).", "of_which_eV": {"zero-point": -0.12, "spin–orbit": 0.0}, "dissociation_energy_of_AlCl(NMe3)⁺_into_these_in_ωB97M-V_eV": 1.35}, {"dissociative attachment": "e⁻ + AlCl(NMe3) → AlCl⁻ + NMe3", "eV": {"ωB97M-V": 0.58, "PBE0-D3(BJ)": 0.39, "r²SCAN-D4": 0.34, "B2GP-PLYP-D3(BJ)": 0.55, "CCSD(T)": 0.51}, "agreement": "They agree on its sign, and span 0.24 eV (41% of ωB97M-V's).", "of_which_eV": {"zero-point": -0.08, "spin–orbit": -0.01}}, {"ion pair": "e⁻ + AlCl(NMe3) → AlCl⁻ + NMe3⁺ + e⁻", "eV": {"ωB97M-V": 8.31, "PBE0-D3(BJ)": 7.95, "r²SCAN-D4": 7.81, "B2GP-PLYP-D3(BJ)": 8.25, "CCSD(T)": 8.33}, "agreement": "They agree on its sign, and span 0.52 eV (6% of ωB97M-V's).", "of_which_eV": {"zero-point": -0.13, "spin–orbit": -0.01}}]}], "notes": ["In ωB97M-V the lowest dissociative ionisation here is e⁻ + AlCl(NMe3) → AlCl + NMe3⁺ + 2 e⁻, at 8.31 eV. It's the lowest in the other methods too.", "In ωB97M-V the lowest dissociative attachment here is e⁻ + AlCl(NMe3) → AlCl⁻ + NMe3, at 0.58 eV. It's the lowest in the other methods too."]}, "structures": [{"species": "AlCl(NMe3)", "spin": "singlet", "spins_relaxed": ["singlet", "triplet"], "starts_relaxed": {"by the learned potential": 46, "by DFT": 3}, "in_ωB97X-D3(BJ)": {"parts": [{"part": "Al", "count": 1, "Hirshfeld_charge_e": 0.07}, {"part": "Cl", "count": 1, "distances_Å": {"Al–Cl": 2.206}, "Hirshfeld_charge_e": -0.31}, {"part": "NMe3", "count": 1, "distances_Å": {"Al–N": 2.231}, "Hirshfeld_charge_e": 0.24}], "angles_degrees": {"Cl–Al–N": [91]}, "zero_point_energy_eV": 3.4, "atoms_Å": "Al 0.000 0.000 0.000; Cl -1.969 0.994 0.002; C -0.193 0.989 2.886; N 0.674 1.241 1.727; C 2.049 0.806 2.011; C 0.653 2.661 1.348; H -0.221 -0.093 3.092; H 0.184 1.511 3.784; H -1.211 1.328 2.659; H 2.055 -0.267 2.250; H 2.476 1.372 2.859; H 2.675 0.959 1.120; H -0.382 2.969 1.153; H 1.087 3.291 2.145; H 1.240 2.801 0.427"}}, {"species": "AlCl(NMe3)⁺", "spin": "doublet", "⟨S²⟩_in_ωB97M-V": 0.75, "starts_relaxed": {"by the learned potential": 20, "by DFT": 2}, "in_ωB97X-D3(BJ)": {"parts": [{"part": "Al", "count": 1, "Hirshfeld_charge_e": 0.58, "Hirshfeld_spin": 0.79}, {"part": "Cl", "count": 1, "distances_Å": {"Al–Cl": 2.063}, "Hirshfeld_charge_e": -0.12, "Hirshfeld_spin": 0.09}, {"part": "NMe3", "count": 1, "distances_Å": {"Al–N": 1.994}, "Hirshfeld_charge_e": 0.54, "Hirshfeld_spin": 0.12}], "angles_degrees": {"Cl–Al–N": [109]}, "zero_point_energy_eV": 3.428, "atoms_Å": "Al 0.000 0.000 0.000; Cl -1.918 0.655 -0.387; C -0.098 0.804 2.730; N 0.760 1.034 1.527; C 2.159 0.596 1.813; C 0.748 2.487 1.171; H -0.105 -0.267 2.981; H 0.311 1.367 3.582; H -1.122 1.141 2.522; H 2.167 -0.472 2.073; H 2.560 1.177 2.657; H 2.788 0.761 0.928; H -0.283 2.811 0.979; H 1.169 3.070 2.005; H 1.362 2.653 0.274"}}], "run_times": ["search over shapes, conformers and spins, with the learned potential OrbMol-v2, 2 runs (14 to 15 atoms): 31 to 51 s each on 4 vCPUs (AMD EPYC, Intel Xeon).", "ωB97X-D3(BJ) relaxations of a neutral species, with its vibrations, and its single points in four functionals and with spin–orbit coupling, and its ions at that structure, its Hartree–Fock orbitals and its dipole in small fields, in PySCF (15 atoms): 561 s on 8 vCPUs (Intel Xeon).", "CCSD(T) in a quadruple-zeta basis, in PySCF, 3 runs (15 atoms): 181 to 1,645 s each on 16 vCPUs (AMD EPYC).", "search over the ions' shapes, conformers and spins, with the learned potential OrbMol-v2, 3 runs (13 to 15 atoms): 27 to 61 s each on 4 vCPUs (AMD EPYC, Intel Xeon).", "ωB97X-D3(BJ) relaxations of a cation, with its vibrations, and its single points in four functionals and with spin–orbit coupling, in PySCF (15 atoms): 357 s on 8 vCPUs (AMD EPYC).", "ωB97X-D3(BJ) relaxations of an anion, in PySCF (15 atoms): 680 s on 8 vCPUs (AMD EPYC).", "ωB97X-D3(BJ) relaxations of a neutral species, with its vibrations, and its single points in four functionals and with spin–orbit coupling, and its ions at that structure, its Hartree–Fock orbitals and its dipole in small fields, in PySCF, 4 runs (1 to 14 atoms): 20 to 637 s each on 4 vCPUs (AMD EPYC, Intel Xeon).", "CCSD(T) in a quadruple-zeta basis, in PySCF, 5 runs (13 to 14 atoms): 116 to 440 s each on 8 vCPUs (AMD EPYC, Intel Xeon).", "ωB97X-D3(BJ) relaxations of a cation, with its vibrations, and its single points in four functionals and with spin–orbit coupling, in PySCF, 4 runs (1 to 14 atoms): 14 to 327 s each on 4 vCPUs (AMD EPYC).", "ωB97X-D3(BJ) relaxations of an anion, in PySCF, 2 runs (13 to 14 atoms): 129 to 683 s each on 4 vCPUs (AMD EPYC, Intel Xeon).", "CCSD(T) in a quadruple-zeta basis, in PySCF, 6 runs (1 to 2 atoms): 6 to 25 s each on 4 vCPUs (AMD EPYC).", "ωB97X-D3(BJ) relaxations of an anion, with its vibrations, and its single points in four functionals and with spin–orbit coupling, in PySCF, 2 runs (1 to 2 atoms): 13 to 76 s each on 4 vCPUs (AMD EPYC)."]}